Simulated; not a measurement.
{"material": "anatase TiO₂ with 1 Ba for Ti and 1 O vacancy in 8 formula units, in the lowest arrangement found, stress-free", "wanted": "its permittivity, soft modes and gap, as a capacitor's dielectric", "series": ["anatase TiO₂ with 1 M for Ti and 1 O vacancy in 8 formula units, in the lowest arrangement found, stress-free: M changes", "anatase TiO₂ with n times 1 Ba for Ti and 1 O vacancy, in the lowest arrangement found, stress-free: the share changes", "anatase TiO₂ with 1 Ba for Ti in 8 formula units, made neutral, in the lowest arrangement found, stress-free: what makes it neutral changes"], "method": "Plane-wave PAW DFT in VASP 6.6.1 (a patched build, r10), at 0 K and without spin, in a neutral periodic cell, Ti₇BaO₁₅. It has a cutoff of 600 eV, mostly the GW potentials, a correction for Pulay stress, and 8 k-points, moved a quarter of a step off Γ. The learned potential PET-MAD relaxed all 5 distinct arrangements of the added and missing atoms. It then searched for distortions from 184 shaken starts, and PBEsol relaxed its lowest minimum. The arrangements had two searches, of which the second and longer favoured symmetric ones, and replaced the first only if PBEsol put it 3 meV per formula unit lower. Each functional relaxed the atoms and the lattice itself, and went on downhill wherever a vibration at Γ was unstable, alone or with a strain, whose stiffness was taken from the learned potential. So only distortions with this cell's period were tried. Force constants are by central differences: along all 66 directions in PBEsol, and along the soft and polar ones (16 in r²SCAN+rVV10 and 20 in the LDA) in the others, with PBEsol's between the rest. Optical permittivities and Born charges are by perturbation theory, which VASP doesn't have for meta-GGAs. So each permittivity that is labelled r²SCAN+rVV10 has that functional's structure and forces, but PBEsol's optical part and Born charges on that structure. For fields of 1 MV/cm, the atoms are relaxed at fixed strain under the field's forces on their zero-field Born charges, with the symmetry that the field leaves. Gaps are on a finer mesh through Γ. A hybrid's is for the r²SCAN+rVV10 structure, as PBEsol's gap there plus the hybrid's change from it on a coarse mesh. The dielectric-dependent hybrid is PBE0 with its share of exact exchange set to 1 over PBEsol's mean optical permittivity there.", "definitions": "Permittivities are relative and at fixed strain, for one domain with classical ions at 0 K, and have no part from moving walls, hopping defects or carriers. a, b and c are the conventional axes of the ideal anatase structure, as this cell deforms them. Where it shears them, values along a, b and c are along the three perpendicular directions that lie nearest to them. A mean is a third of the trace. A numerical range is for every force constant being 0.1 eV/Å² stiffer or softer, and a permittivity is given as over a value where a direction that carries a dipole is too flat to resolve. The permittivity between two fields is the change in electric displacement over the change in field, each applied to the relaxed cell. An axis's soft mode is the lowest transverse vibration that gives at least a tenth of the ions' permittivity along it, or else the one that gives most. Where several give about a tenth, a slight change in the forces can change which that is. A negative frequency is an imaginary one. A polar distortion is one that allows a polarisation which the ions on their ideal sites wouldn't, and may be only a dopant's off-centring. Shifts are from the nearest ideal sites, less the anions' mean shift. Their polarisation has no part from the electrons, and includes that of the atoms that move around a dopant or vacancy, which isn't ferroelectricity. Space groups hold within 0.012 Å, and coordinations are Hoppe's effective ones. A cell's framework is the bonds of the cations on Ti's sites, up to 1.3 times each one's mean length. The cell counts as its phase while it keeps most of the ideal framework's bonds, gains few others, and keeps roughly its shape, so it may be tilted, distorted, or rebuilt around a dopant.", "known_errors": ["Against measurements, where the first method is judged by marks that were set beforehand. In these checks alone, a cell with any polar distortion counts as having a 1/ε of 0, since none of the measured crystals is ferroelectric.", "1/ε of rutile, anatase, SnO₂ and GeO₂ at room temperature, in r²SCAN+rVV10, PBEsol and the LDA: 7 values are off by a mean 27%, 31% and 21%, or with signs −23%, −31% and −19% (mark 20%). That misses.", "1/ε of rutile, titanates and BaZrO₃ under 50 K, in r²SCAN+rVV10, PBEsol and the LDA: 6 values are off by a mean 32%, 49% and 31%, or with signs −27%, −49% and −2.7% (mark 20%). That misses.", "1/ε between undoped oxides or their axes, in r²SCAN+rVV10, PBEsol and the LDA: 20 changes are off by 23%, 24% and 26% of their mean size (mark 50%); the sign is right in 20, 20 and 20 of 20 (mark 80%). That passes. Scored again afterwards, with each polar cell's own permittivity: 20 changes are off by 24%, 26% and 26% of their mean size; the sign is right in 20, 19 and 20 of 20.", "1/ε with doping or alloying, in rutile, perovskites and MgO, where Al in rutile has only a sign, in r²SCAN+rVV10, PBEsol and the LDA: 7 changes are off by 132%, 122% and 136% of their mean size (mark 50%); the sign is right in 8, 5 and 7 of 10 (mark 80%). That misses. Scored again afterwards, with each polar cell's own permittivity: 7 changes are off by 62%, 72% and 63% of their mean size; the sign is right in 8, 6 and 7 of 10.", "SrTiO₃'s permittivity between ±1 MV/cm at room temperature, from a fit that is probably extrapolated, and which of two directions in rutile a field lowers more, in r²SCAN+rVV10, PBEsol and the LDA: 1 value is off by 39%, 54% and 17%, or with signs 39%, 54% and 17% (mark 30%); the sign is right in 1, 1 and 1 of 1 (mark 100%). That misses.", "Undoped oxides' soft modes at room temperature, in r²SCAN+rVV10, PBEsol and the LDA: 11 values are off by a mean 17%, 27% and 15%, or with signs −14%, −27% and −9% (mark 15%). That misses.", "Undoped oxides' lattice constants at room temperature, in r²SCAN+rVV10, PBEsol and the LDA: 12 values are off by a mean 0.2%, 0.3% and 1.2%, or with signs −0.2%, −0.3% and −1.2% (mark 0.5%). That passes.", "Undoped oxides' optical permittivity, which for the first method is PBEsol's on its structure, in r²SCAN+rVV10, PBEsol and the LDA: 7 values are off by a mean 15%, 16% and 15%, or with signs 15%, 16% and 15% (mark 10%). That misses.", "Undoped oxides' gaps, mostly optical ones, in HSE06, the dielectric-dependent hybrid, r²SCAN+rVV10, PBEsol and the LDA: 18 values are off by a mean 8%, 6%, 29%, 42% and 40%, or with signs −2.6%, 3.0%, −29%, −42% and −40% (mark 10%); 11 changes are off by 38%, 20%, 38%, 48% and 43% of their mean size (mark 50%); the sign is right in 10, 11, 10, 9 and 10 of 11 (mark 80%). That passes.", "A ferroelectric cell's permittivity is that of one frozen domain. So a dopant or strain that makes it more polar can lower it here, and yet raise it at room temperature, by bringing the Curie point nearer. No such permittivity has a check against measurements.", "A finer k-mesh moved a soft mode's force constant by up to 0.1 eV/Å² in rutile, anatase and SrTiO₃, which is about 3% of a permittivity of 100, and 30% of one of 1,000. Equivalent axes can differ by as much. Four cases were repeated whole on finer meshes, which moved their gaps by under 1%.", "In the first 63 repeats in Quantum ESPRESSO, with other potentials, PBEsol's 1/ε differed by a median 3%. Soft crystals differed more: KTaO₃'s permittivity was about 330 here and 2,500 there, and BaO's 109 and 75.", "A doped cell is one arrangement, and not an average over them. So the arrangement, and the cell's shape, can decide the sign of a change, and of a trend with the share.", "The learned potential slightly favours polar forms. Of the first 135 cells that were searched again from another seed, two ended lower, by 1 and 4 meV per formula unit. "], "doubts": ["Some of these results are doubtful; see the notes after them."], "optical_permittivity_along_a_b_c": {"PBEsol": [5.19, 6.12, 5.35], "LDA": [5.33, 6.17, 5.45]}, "along b (the most polarisable axis in PBEsol)": {"static_permittivity's_numerical_range": {"PBEsol": [249, 462], "LDA": [59.2, 63.3]}, "permittivity_between_fields_of_±1_MV_per_cm": {"PBEsol": 81.5, "LDA": 54.7}, "energy_stored_in_each_field_J_per_cm3": {"PBEsol": [2.28, 2.45], "LDA": [2.23, 2.23]}}, "its_share_of_the_ions'_permittivity": {"PBEsol": [0.12, 0.85, 0.21], "LDA": [0.21, 0.25, 0.13]}, "the_cell's_lowest_and_highest_optical_vibration_per_cm": {"PBEsol": [911]}, "gap_eV": {"PBEsol": 2.09, "LDA": 2.09, "HSE06": 3.62, "dielectric-dependent hybrid": 3.72}, "dielectric-dependent_hybrid's_share_of_exact_exchange": 0.179, "space_group": {"r²SCAN+rVV10": "Cm, whose arrangement is itself polar", "PBEsol": "P1, with a polar distortion", "LDA": "Cm, whose arrangement is itself polar"}, "a_b_c_A": {"PBEsol": [3.898, 3.656, 10.585], "LDA": [3.838, 3.622, 10.513]}, "angles_deg": {"PBEsol": [90.0, 97.4, 90.0], "LDA": [90.0, 97.9, 90.0]}, "volume_per_formula_unit_A3": {"PBEsol": 37.4, "LDA": 36.19}, "changes": {"from": "anatase TiO₂, stress-free", "the permittivity between fields of ±1 MV/cm along the most polarisable axis": {"PBEsol": 18.9, "LDA": 1.6, "methods_agree_on_the_sign": "too close to tell"}, "the gap, in eV": {"PBEsol": -0.05, "LDA": -0.02, "HSE06": -0.07, "dielectric-dependent hybrid": 0.22, "methods_agree_on_the_sign": "no"}}, "notes_on_the_results": {"doubts": ["From some starts the learned potential relaxed the anatase cell into another structure, which it put about 12 meV per formula unit lower, so that cell is probably only metastable.", "The anatase cell is partly rebuilt, since its framework has 4 bonds that the ideal phase lacks.", "In r²SCAN+rVV10 and PBEsol a vibration that carries a dipole is so soft that the static permittivity along b (the most polarisable axis in PBEsol) is uncertain by more than 20%.", "The functionals differ more than twofold on the static permittivity along b (the most polarisable axis in PBEsol).", "The functionals end in different space groups, which adds to their differences.", "In r²SCAN+rVV10, PBEsol and the LDA the cell is polar, so its permittivity may be a frozen ferroelectric's, and far from that at room temperature."]}, "run_times": ["a search with the learned potential PET-MAD (23 atoms): 143 s on 16 vCPUs (AMD EPYC).", "a search with the learned potential PET-MAD (23 atoms): 257 s on 32 vCPUs (AMD EPYC).", "PBEsol relaxation in VASP, 2 runs (23 atoms): 330 to 474 s each on 16 vCPUs (AMD EPYC).", "PBEsol forces on displaced atoms in VASP, 5 runs (23 atoms): 1,006 to 2,334 s each on 16 vCPUs (AMD EPYC).", "r²SCAN+rVV10 relaxation in VASP (23 atoms): 745 s on 16 vCPUs (Intel Xeon).", "PBEsol permittivity and Born charges by perturbation theory in VASP, 2 runs (23 atoms): 821 to 842 s each on 16 vCPUs (AMD EPYC, Intel Xeon).", "r²SCAN+rVV10 forces on displaced atoms in VASP, 4 runs (23 atoms): 563 to 1,073 s each on 16 vCPUs (AMD EPYC, Intel Xeon).", "r²SCAN+rVV10 relaxation under constant forces in VASP (23 atoms): 1,217 s on 16 vCPUs (Intel Xeon).", "r²SCAN+rVV10 levels on a fine mesh in VASP (23 atoms): 537 s on 16 vCPUs (AMD EPYC).", "PBEsol relaxation under constant forces in VASP, 2 runs (23 atoms): 211 to 367 s each on 16 vCPUs (AMD EPYC).", "PBEsol levels on a fine mesh in VASP, 2 runs (23 atoms): 286 to 291 s each on 16 vCPUs (AMD EPYC).", "LDA relaxation in VASP (23 atoms): 303 s on 16 vCPUs (AMD EPYC).", "LDA forces on displaced atoms in VASP, 2 runs (23 atoms): 302 to 656 s each on 16 vCPUs (AMD EPYC, Intel Xeon).", "LDA permittivity and Born charges by perturbation theory in VASP (23 atoms): 510 s on 16 vCPUs (AMD EPYC).", "LDA relaxation under constant forces in VASP (23 atoms): 190 s on 16 vCPUs (AMD EPYC).", "LDA levels on a fine mesh in VASP (23 atoms): 321 s on 16 vCPUs (Intel Xeon).", "HSE06 single point in VASP (23 atoms): 521 s on 32 vCPUs (Intel Xeon).", "dielectric-dependent hybrid single point in VASP (23 atoms): 739 s on 32 vCPUs (AMD EPYC).", "a relaxation with the learned potential PET-MAD (23 atoms): 42 s on 8 vCPUs (AMD EPYC)."]}